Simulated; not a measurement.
{"property": "how strain changes a hop's barrier", "host": "wurtzite ZnO", "formula": "ZnO", "defect": "an interstitial In", "symbol": "In_i", "method": "Plane-wave PAW DFT, in a supercell of 140 sites with one k-point away from Γ, Gaussian smearing of 0.01 eV and no symmetry, at 0 K and without vibrations, dispersion or spin–orbit coupling. The starts are the lowest form and the highest saddle of the lowest path for long-range travel that a search with elastic bands had found in r²SCAN, without strain and with an older build. r²SCAN relaxed the atoms to 0.005 eV/Å without strain, and to 0.01 at each strain of the series. The saddle, to twice those forces, came from a minimum-mode search that tested its curvature and order once but not its ends, and was mostly followed by relaxations across that mode and our own Newton steps along it. HSE06 and PBEsol each moved the atoms again, without strain. Each method has its own lattice and elastic constants, and its cutoff's middle is 570 eV in r²SCAN, 510 eV in HSE06 and 510 eV in PBEsol. Each relaxed cell was searched for lower electronic states. A strained one starts from the unstrained structure and magnetic order, so another form may come lower under strain. Dipoles come from the stress less the perfect supercell's, averaged over the defect's own symmetry. Charged formation energies have Kumagai and Oba's correction, with r²SCAN's static permittivity and its slope in the strain. Their dipoles take the band edge's own slope, in place of the program's estimated offset. A barrier is a plain difference of energies.", "known_error": "This kind missed its check against measurements. The main methods missed five measured migration volumes, all small, by 93% of their mean size on average. Only one was in a host with a gap, germanium, where r²SCAN has the right sign but over twice the size. No saddle's anisotropy was checked. A migration volume can depend on the supercell's size, mostly in oxides and Ge. In r²SCAN a larger supercell changed 13 of 77 migration volumes by over 10% and 0.5 Å³, with a median of 19% among those. Ten of them were among the 32 in oxides, and two among the five in Ge.", "definitions": "Strain and stress are positive in tension. The conventional cell's a lies along x and its b in the plane of x and y, and tensors are listed as xx, yy, zz, yz, xz and xy. The elastic dipole is minus the formation energy's slope in the strain, with the atoms' chemical potentials fixed. The relaxation volume is that energy's slope in the pressure, where 1 Å³ is 6.24 meV/GPa. It's the crystal's change of volume at a fixed number of sites. An atom's listed neighbours are only its nearest, and may leave out bonds that are over about a tenth longer. A charged defect's values depend on where its electrons go, and have the Fermi level tied to the valence band's top unless they name the conduction band. Where a strain splits either edge, dipoles and slopes take its mean. The barrier is the saddle's energy over the lowest form's, which needn't lie beside it, and leaves out the defect's formation. The migration dipole is the saddle's less the mean over the lowest form's orientations, and a positive migration volume means that pressure raises the barrier. Under biaxial strain the crystal is a film on the named plane with a free face, and under uniaxial stress a bar along the named direction with free sides, both by linear elasticity. Slopes are for the printed orientation under each equivalent plane or direction. The series takes at each sign the one that lowers the energy most, as if the defect could turn, and does so for the form and the saddle separately, so it gives the easiest copy of this hop, which needn't be enough for long-range travel. The barrier's slopes hold only while a strain splits the lowest form's orientations by less than kT.", "notes": ["In its lowest form the added In has taken a site of Zn, and the lattice nearby has made room for the Zn that it ousted.", "In the search its energy depended noticeably on the supercell's size.", "This charge needn't be the stable one at a given Fermi level.", "Without strain, one such path runs only within one plane, or any equivalent one, and the search found none as low that spreads further."], "host_crystal": {"space_group": "P6_3mc", "a_b_c_Å": {"r²SCAN": [3.236, 3.236, 5.211], "HSE06": [3.249, 3.249, 5.221], "PBEsol": [3.23, 3.23, 5.213]}, "volume_per_atom_Å3": {"r²SCAN": 11.81, "HSE06": 11.94, "PBEsol": 11.77}, "bulk_modulus_GPa": {"r²SCAN": 150, "HSE06": 145, "PBEsol": 145}, "elastic_constants_in_r²SCAN_GPa": {"C11": 210, "C12": 130, "C13": 113, "C33": 222, "C44": 38, "C66": 40}, "band_gap_eV": {"r²SCAN": 1.26, "HSE06": 2.52, "PBEsol": 0.72}, "gap_under_pressure_meV_per_GPa": {"r²SCAN": 10.3, "HSE06": 16.1, "PBEsol": 9.9}}, "lowest_form": {"charge": 3, "net_spin_μB": 0, "structure_in_r²SCAN": {"point_group_within_0.1_Å": "m", "in_words": "One In has 4 O at 2.05 to 2.08 Å, and lies on a site of Zn, which in the perfect crystal has 4 neighbours at a mean 1.97 Å. One Zn lies between the sites, with 3 O at 1.86 to 1.98 Å, 1 O at 2.17 Å and 2 Zn at 2.51 to 2.65 Å. One Zn lies between the sites, with 1 O at 1.94 Å, 4 O at 2.16 to 2.17 Å and 3 Zn at 2.49 to 2.51 Å. A site of Zn, which in the perfect crystal has 4 neighbours at a mean 1.97 Å, is empty, with 2 O at 1.92 Å and 2 O at 2.15 to 2.18 Å from its middle. The host's other largest moves are Zn by 0.32 Å and Zn by 0.32 Å.", "nearest_atoms_Å": ["In 0.00 1.73 1.92", "Zn 0.00 0.10 -1.51", "Zn 0.00 -1.72 0.22", "O 0.00 1.95 -1.32", "O 1.52 -1.12 -1.21", "O -1.52 -1.12 -1.22", "O 0.00 -0.29 1.52", "O 1.69 2.72 1.30", "O -1.69 2.72 1.30", "O 0.00 1.74 4.00", "O -1.53 -2.86 1.23", "O 1.52 -2.86 1.23", "O 0.00 -0.07 -3.68", "Zn 1.78 -3.12 -0.80", "Zn -1.79 -3.12 -0.80", "Zn 0.00 1.97 -3.40"]}, "Bader_charges_and_volumes_in_r²SCAN": "In +1.86 e and 14.1 Å³; Zn +1.25 e and 10.4 Å³; Zn +1.27 e and 8.6 Å³; the perfect host's O -1.29 e and 13.1 Å³; the perfect host's Zn +1.29 e and 10.5 Å³", "elastic_dipole_eV": {"r²SCAN": [25.7, 27.5, 21.3, 0.6, 0.0, 0.0], "HSE06": [24.0, 26.0, 19.4, 0.6, 0.0, 0.0], "PBEsol": [25.1, 27.0, 21.0, 0.5, 0.0, 0.0]}, "relaxation_volume_Å3": {"r²SCAN": 26.4, "HSE06": 25.4, "PBEsol": 26.8}, "relaxation_volume_with_the_Fermi_level_at_the_conduction_band_Å3": {"r²SCAN": 31.4, "HSE06": 33.2, "PBEsol": 31.6}}, "saddle": {"charge": 3, "net_spin_μB": 0, "structure_in_r²SCAN": {"point_group_within_0.1_Å": "1", "in_words": "One In lies between the sites, with 3 O at 2.02 to 2.10 Å and 3 Zn at 2.73 to 2.89 Å. One Zn lies between the sites, with 2 O at 1.90 to 1.94 Å, 2 O at 2.10 to 2.21 Å and 4 Zn at 2.47 to 2.67 Å. A site of Zn, which in the perfect crystal has 4 neighbours at a mean 1.97 Å, is empty, with 4 O at 2.10 to 2.24 Å from its middle. The host's other largest moves are Zn by 0.46 Å, Zn by 0.35 Å, Zn by 0.33 Å and Zn by 0.32 Å.", "nearest_atoms_Å": ["In 1.06 0.07 0.80", "Zn -1.20 0.36 -1.09", "O -1.60 -1.38 -0.45", "O 0.15 1.56 -0.37", "O 0.16 -0.40 2.53", "O 1.91 -1.37 -0.36", "O -2.92 1.35 -0.39", "O 0.01 -0.37 -2.80", "Zn -1.64 -1.61 -2.51", "Zn 0.25 1.62 -2.72", "Zn -3.20 1.46 -2.41", "Zn -3.23 -0.55 0.39", "Zn 3.67 -0.49 0.21", "Zn 1.89 2.65 0.21", "Zn 1.78 -1.52 3.10"]}, "Bader_charges_and_volumes_in_r²SCAN": "In +1.81 e and 13.3 Å³; Zn +1.22 e and 9.4 Å³", "elastic_dipole_eV": {"r²SCAN": [24.2, 26.7, 23.2, -1.4, -1.1, 0.8], "HSE06": [23.4, 25.9, 22.5, -0.8, -0.9, 1.2], "PBEsol": [24.0, 26.1, 22.7, -1.3, -0.9, 1.0]}, "relaxation_volume_Å3": {"r²SCAN": 26.3, "HSE06": 26.4, "PBEsol": 26.7}, "relaxation_volume_with_the_Fermi_level_at_the_conduction_band_Å3": {"r²SCAN": 31.3, "HSE06": 34.2, "PBEsol": 31.5}}, "hop": {"largest_moves_between_its_ends": "Zn by (-1.5, 0.7, -0.8) Å, In by (-1.5, -0.8, -0.6) Å and Zn by (-0.1, 0.1, 1.0) Å", "barrier_eV": {"r²SCAN": 1.38, "HSE06": 1.49, "PBEsol": 1.26}, "migration_dipole_eV": {"r²SCAN": [-2.5, 0.1, 1.9, -1.4, -1.1, 0.8], "HSE06": [-1.6, 0.9, 3.1, -0.8, -0.9, 1.2], "PBEsol": [-2.1, 0.1, 1.7, -1.3, -0.9, 1.0]}, "migration_volume_Å3": {"r²SCAN": -0.2, "HSE06": 1.0, "PBEsol": -0.1}, "slopes_of_the_barrier": {"meV_per_%_of_biaxial_strain": {"(0 0 1)": {"r²SCAN": 43, "HSE06": 36, "PBEsol": 37}}, "meV_per_%_of_strain_under_uniaxial_stress": {"[1 0 0]": {"r²SCAN": 30, "HSE06": 28, "PBEsol": 25}, "[1 1 0]": {"r²SCAN": -9, "HSE06": -14, "PBEsol": -10}, "[0 1 0]": {"r²SCAN": 13, "HSE06": 16, "PBEsol": 14}}}, "classical_rates_with_an_assumed_prefactor_of_1e13_per_s": {"at_400_°C": {"log10_of_hops_per_s": {"r²SCAN": 2.7, "HSE06": 1.9, "PBEsol": 3.6}, "factor_at_1_GPa_of_pressure": {"r²SCAN": 1.0, "HSE06": 0.9, "PBEsol": 1.0}, "range_of_the_methods_in_decades": 1.7}}}, "agreement_of_the_methods": "Each of the defect's volumes and slopes has 3 methods. Of the 9 that aren't close to zero, they differ on the sign of 1 (the migration volume), and their range is a median 15% of the largest size.", "series_in_r²SCAN": {"hydrostatic_pressure": {"volume_change_%": [-1.5, 0.0, 1.5], "pressure_GPa": [2.33, 0.0, -2.17], "lowest_form": {"mean_distance_from_In_to_its_4_nearest_O_Å": [2.053, 2.06, 2.066]}, "saddle": {"mean_distance_from_In_to_its_3_nearest_O_Å": [2.046, 2.049, 2.051]}, "barrier_eV": [1.376, 1.381, 1.38]}, "biaxial_strain_on_(0 0 1)": {"strain_%": [-2.0, -1.0, 0.0, 1.0, 2.0], "stress_GPa": [-4.6, -2.27, 0.0, 2.19, 4.27], "volume_change_per_unit_strain": 0.98, "lowest_form": {"mean_distance_from_In_to_its_4_nearest_O_Å": [2.048, 2.053, 2.06, 2.067, 2.075]}, "saddle": {"mean_distance_from_In_to_its_3_nearest_O_Å": [2.049, 2.048, 2.049, 2.049, 2.05]}, "barrier_eV": [1.286, 1.335, 1.381, 1.422, 1.457]}, "uniaxial_stress_along_[1 0 0]_unless_another_is_named": {"strain_%": [-1.0, 0.0, 1.0], "stress_GPa": [-1.21, 0.0, 1.18], "volume_change_per_unit_strain": 0.26, "lowest_form": {"direction": ["[1 0 0]", null, "[1 1 0]"], "mean_distance_from_In_to_its_4_nearest_O_Å": [2.058, 2.06, 2.061]}, "saddle": {"direction": ["[1 0 0]", null, "[1 1 0]"], "mean_distance_from_In_to_its_3_nearest_O_Å": [2.05, 2.049, 2.047]}, "barrier_eV": [1.364, 1.381, 1.378]}}, "run_times": ["r²SCAN relaxation and search for lower states of the perfect supercell, in the DFT code (140 atoms): 112 s on 8 vCPUs (AMD EPYC).", "r²SCAN relaxation and search for lower states, in the DFT code (141 atoms): 195 s on 8 vCPUs (Intel Xeon).", "r²SCAN relaxations and searches for lower states under strain of the perfect supercell, in the DFT code, 4 runs (140 atoms): 156 to 310 s each on 8 vCPUs (AMD EPYC).", "r²SCAN relaxations and searches for lower states under strain, in the DFT code (141 atoms): 1,122 s on 8 vCPUs (Intel Xeon).", "r²SCAN saddle search and search for lower states, in the DFT code (141 atoms): 533 s on 8 vCPUs (AMD EPYC).", "r²SCAN saddle searches and searches for lower states under strain, in the DFT code (141 atoms): 1,898 s on 8 vCPUs (Intel Xeon).", "HSE06 relaxation and search for lower states of the perfect supercell, in the DFT code (140 atoms): 24 s on one H200.", "HSE06 relaxation and search for lower states, in the DFT code (141 atoms): 25 s on one H100.", "HSE06 saddle search and search for lower states, in the DFT code (141 atoms): 61 s on one H100.", "PBEsol relaxation and search for lower states of the perfect supercell, in the DFT code (140 atoms): 54 s on 8 vCPUs (AMD EPYC).", "PBEsol relaxation and search for lower states, in the DFT code (141 atoms): 93 s on 8 vCPUs (AMD EPYC 9755).", "PBEsol saddle search and search for lower states, in the DFT code (141 atoms): 111 s on 8 vCPUs (Intel Xeon)."]}